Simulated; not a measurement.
{"formula": "V6GaAl5", "space_group": "Immm", "property": "altermagnetism and spin splitting", "method": {"name": "r²SCAN", "program": "dft", "known_error": "Its classing of a given order agreed with a second analysis for all 137 antiferromagnets in our tests, so it is as sure as the calculated order and structure."}, "notes": ["In the calculated order, spins are opposed in all of the V2–V2 pairs at 2.69 Å and in all of the V1–V2 pairs at 2.69 Å. An element's sites are numbered as they come in the structure. The real crystal's pattern can be another.", "The remaining notes are on the crystal's structure and ground state.", "r²SCAN can give a metal moments that are too large, or that the real one lacks, and can choose the wrong order.", "r²SCAN's large moments on V made several metals' volumes over 5% too large in our tests."], "structure": {"cell": {"a": 4.097, "b": 8.102, "c": 10.456}, "sites": [["V", "4g", 0, 0.2492, 0], ["V", "8l", 0, 0.2507, 0.333], ["Ga", "2b", 0, 0.5, 0.5], ["Al", "2c", 0.5, 0.5, 0], ["Al", "4i", 0, 0, 0.168], ["Al", "4j", 0.5, 0, 0.335]], "relaxed_in": "r²SCAN", "starting_structure": "a calculated one from the Alexandria database"}, "values": {"is_altermagnet": false, "largest_spin_moment_within_a_sphere_μB": 1.54}, "ground_state": {"method": "r²SCAN", "program": "dft", "energy_above_hull_meV_per_atom": 35, "magnetic_order": "antiferromagnetic"}, "notes_on_the_results": {"notes": ["It isn't an altermagnet, since an inversion takes one spin's atoms to the other's, which makes the two spins' bands the same at every k-point. None of the orders that were searched is one."]}}